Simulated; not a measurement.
{"formula": "La3Ir2PdSn3", "space_group": "P-62m", "property": "optical response and colour of a metal", "method": {"name": "r²SCAN", "program": "dft", "known_error": "In our tests on 21 metals, its reflectance near 633 nm missed the measured one by 4 percentage points in the median, but by 19 to 28 in copper, TiN and AuAl₂, and in an earlier test by 38 in VN."}, "notes": ["The spectrum is that of independent particles, without local fields or spin–orbit coupling. The free electrons' damping isn't calculated, but taken as 0.1 eV. The transitions between bands are smeared by 0.1 eV, and their lifetimes, which would smooth peaks and dips, are left out.", "A reflectance is a flat surface's at normal incidence, and the colour is that of its mirror reflection in daylight. They and ε are means over polarisations. The film is free-standing and has that mean ε, and the sunlight is AM1.5G. The sphere is far smaller than the wavelength, and a value for a range is a mean over photon energy.", "r²SCAN misplaces the f levels of La, so the transitions from or to them are unreliable.", "The lowest plasmon is taken as the first energy at which ε₁ rises through zero with an ε₂ under 2, or under 5 if that zero is sharp. The strongest peak of energy loss can lie far higher. Over 8 eV ε₁ often grazes zero, so the plasmon can be many eV wide, and another zero could have counted. Its energy hasn't been tested against measurement."], "values": {"unscreened_plasma_energy_of_free_electrons_eV": 2.95, "least_unscreened_plasma_energy_over_polarisations_eV": 2.35, "polarisation_of_plasmon_and_onset": "along c", "lowest_plasmon_eV": 13.67, "interband_onset_eV": null, "reflectance_percent": {"450 nm": 48, "550 nm": 50, "633 nm": 50, "650 nm": 51}, "permittivity_at_633_nm": {"ε1": 5.3, "ε2": 19}, "interband_ε2": {"0.5 eV": 46, "0.75 eV": 21, "1 eV": 24, "1.25 eV": 32, "1.5 eV": 26, "2 eV": 19, "3 eV": 18, "5 eV": 9.6}, "colour_CIELAB": {"L*": 76, "a*": 1, "b*": 1, "C*": 1}, "sunlight_absorbed_by_an_opaque_piece_percent": 47, "daylight_through_a_10_nm_film_percent": 24, "width_of_hyperbolic_range_eV": 0.0, "absorption_of_a_small_sphere_in_water_um2_per_um3": {"400 to 700 nm": 12, "700 to 1350 nm": 4.5}, "mean_interband_ε2_from_800_to_2500_nm": 27}, "structure": {"cell": {"a": 7.569, "c": 4.23}, "sites": [["La", "3f", 0.4194, 0, 0], ["Ir", "2d", "1/3", "2/3", 0.5], ["Pd", "1a", 0, 0, 0], ["Sn", "3g", 0.7493, 0, 0.5]], "relaxed_in": "r²SCAN", "starting_structure": "a calculated one from the Open Quantum Materials Database"}, "ground_state": {"method": "r²SCAN", "program": "dft", "energy_above_hull_meV_per_atom": 25, "magnetic_order": "none"}, "notes_on_the_results": {"notes": ["The free electrons' plasma energy is 2.95 eV (2.3 across c and 3.9 along c). The plasmon is given for light polarised along c, where the crystal conducts best. That polarisation's ε₁ first rises through zero at 0.74 eV, but with an ε₂ of 17 that is too damped to count as a plasmon. The lowest zero that is sharp, or has little loss, is the plasmon at 13.67 eV.", "Up to 8 eV, the mean ε₂ of the transitions between bands has a local peak of 33 at 1.3 eV. For light polarised along c, the ε₂ of the transitions between bands is already over 1 at 0.3 eV, the lowest energy that is looked at, so no onset is given. A clear window, in which it stays under 1 just above the plasmon, is looked for only where the plasmon lies under 5 eV.", "At 633 nm, depending on the polarisation, it reflects 51% across c and 49% along c, a contrast of 2 points.", "The absorption of a small sphere of it in water has no strong, clear peak between 0.5 and 5 eV, but rises to 55 μm² per μm³ by 5 eV. The sphere's plasmon needs ε₁ near −3.5 and a small ε₂.", "From 3.77 eV to 4.66 eV, ε₁ is negative for one polarisation and positive for another, and that is the widest of several such stretches. But to count as hyperbolic it has to be larger in size than ε₂ in both, and no such range is 0.05 eV wide. Within that stretch it comes nearest at 3.92 eV, where ε is −1.9 + 13i across c and 1.5 + 11i along c."]}, "run_times": {"this_property": ["r²SCAN single point with independent-particle optics (9 atoms, 360 k-points, 175 bands, k·p interpolation between the k-points): 2.2 min on 4 vCPUs (AMD EPYC)."]}}